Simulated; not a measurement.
{"formula": "Ca2CoH5", "space_group": "I4mm", "property": "refractive index and optical absorption", "method": {"name": "r²SCAN by independent particles, moved to HSE06's gap, without excitons, local fields, phonons or spin–orbit coupling", "program": "dft"}, "notes": ["The onsets share the error of HSE06's gap. In our tests on eight compounds of Cr, Fe, Co or Ni without moments, HSE06's gap was always wider than the measured one, by 0.5 to 2.3 eV, about as much as it lay above plain r²SCAN's.", "Coordinates of k are in the reciprocal axes of the conventional cell.", "The remaining notes are on the crystal's structure and ground state.", "r²SCAN puts the magnetic metals Cr, Fe and Co too low in energy beside many of their compounds, so this crystal's energy above the hull may be too high."], "caution": "Some of these results are doubtful; see the notes after them.", "structure": {"cell": {"a": 4.911, "c": 7.104}, "sites": [["Ca", "4b", 0, 0.5, 0], ["Co", "2a", 0, 0, 0.2386], ["H", "2a", 0, 0, 0.0112], ["H", "8c", 0.2226, 0.2226, 0.2562]], "relaxed_in": "r²SCAN", "starting_structure": "a calculated one, made by putting other elements into a structure from the Materials Project or the Crystallography Open Database and relaxing it with the learned potential PET-OMat"}, "values": {"refractive_index_at_long_wavelengths": 2.46, "electronic_permittivity": 6.04, "refractive_index_at_589_nm": 2.62, "refractive_index_at_589_nm_by_polarisation": {"across c": 2.78, "along c": 2.31}, "birefringence_at_long_wavelengths": 0.394, "birefringence_at_589_nm": 0.469, "abbe_number": null, "onset_of_direct_absorption_at_1_per_μm_eV": 1.47, "onset_above_band_gap_eV": 0.23, "onset_of_direct_absorption_at_10_per_μm_eV": 1.59, "direct_absorption_at_589_nm_per_μm": 22, "efficiency_of_an_ideal_solar_cell_0.5_μm_thick_by_direct_absorption_percent": 26.0}, "ground_state": {"method": "r²SCAN", "program": "dft", "energy_above_hull_meV_per_atom": 21, "magnetic_order": "none"}, "notes_on_the_results": {"notes": ["The shift to HSE06's gap, of 0.99 eV, is probably set by d or f levels. It would then be false for the other transitions, and this spectrum far from the real one.", "Every transition is moved up by 0.99 eV, which makes the least direct gap 1.47 eV, as in HSE06. The band gap in HSE06 is 1.24 eV, and without phonons nothing is absorbed between the two.", "The transition across r²SCAN's least direct gap, at the zone-boundary point k = (0.5, 0.5, 0), is weak: its Kane energy 2|p|²/m is 0.32 eV, as a mean over polarisations (0.00 across c and 0.96 along c). No transition at that point up to 3.0 eV higher has a mean Kane energy of 1 eV.", "The polarisations' onsets lie close together: their spread, from where one reaches 1 per μm to where all do, is 0.06 eV.", "Up to 8 eV, the mean ε₂, smoothed by 0.1 eV, has peaks of 4.7 at 2.1 eV, 3.0 at 3.0 eV, 6.2 at 3.6 eV and 6.5 at 6.8 eV.", "Light of 589 nm lies above the direct gap, so the index there is the real part of a complex one, which we haven't tested and which can change fast with the wavelength. The mean index doesn't rise from 656 nm to 486, where it is 2.68 and 2.05, so it has no Abbe number.", "Sunlight (AM1.5G) offers 37.9 mA/cm² above the band gap of 1.24 eV, of which a film 500 nm thick on a mirror, with no reflection at its front, absorbs 30.0 by direct transitions. With only the radiative loss of a perfect absorber with that gap, a film's efficiency would be 26.0%. That is as uncertain as the absorption near the edge.", "The shift exceeds the gap that it corrects, so the strength of the absorption near the edge is uncertain.", "If this gap lies between the filled and the empty d levels of Co, HSE06 may overstate it, since in pyrite it sets such levels over 1 eV farther apart than GW does (Zhang and Jiang, 2021, Front. Chem. 9, 747972). The onsets would then be too high, and the index too low.", "The remaining notes are on the crystal's structure and ground state.", "In r²SCAN, a gap as narrow as this crystal's is often half the real one, or less."], "on_the_method": {"known_error": "In our test on pyrite, in which so large a shift was set by d levels, this method put the edge of absorption over 1 eV too high."}}, "run_times": {"this_property": ["HSE06 single point with band energies (8 atoms, 6×6×6 k-mesh, bands at 1 k-point): 20 s on 16 vCPUs (Intel Xeon).", "r²SCAN single point with independent-particle optics (8 atoms, 7×7×7 k-mesh, 57 bands, k·p interpolation between the k-points): 31 s on 4 vCPUs (Intel Xeon).", "r²SCAN single point with independent-particle optics (8 atoms, 7×7×7 k-mesh, 1 k-point for the optics, 25 empty bands): 12 s on 4 vCPUs (Intel Xeon).", "Together these used 8.2 vCPU-minutes."]}}